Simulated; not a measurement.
{"formula": "MnRh2Zn", "space_group": "Fm-3m", "property": "plasma frequency and Fermi velocity", "method": {"name": "r²SCAN", "program": "The DFT code and BoltzTraP2 26.3.1", "known_error": "In our tests on 28 metals, its plasma frequencies missed the measured ones by 13% in the median and were mostly too high, most of all in the magnets Fe and FeSn, at 1.7 and 2.6 times the measured."}, "notes": ["BoltzTraP2 interpolated the bands from 1513 irreducible k-points. The sums over the Fermi surface are at 300 K, without spin–orbit coupling, averaged over magnetic domains. The plasma frequency is Drude's, unscreened. All electrons are taken to have one mean free path λ, which isn't calculated. Correlations that make electrons heavier are left out.", "These are the figures of the magnetic order that is given, and can change much with that order.", "The remaining notes are on the crystal's structure and ground state.", "r²SCAN can give a metal moments that are too large, or that the real one lacks, and can choose the wrong order."], "caution": "The crystal's structure or ground state is in some doubt; see the notes after the results.", "values": {"plasma_frequency_eV": 4.33, "rms_fermi_velocity_1e5_m_per_s": 4.13, "resistivity_times_mean_free_path_1e-16_ohm_m2": 11.6}, "structure": {"cell": {"a": 6.003}, "sites": [["Mn", "4a", 0, 0, 0], ["Rh", "8c", 0.25, 0.25, 0.25], ["Zn", "4b", 0.5, 0.5, 0.5]], "relaxed_in": "r²SCAN", "starting_structure": "a calculated one from the Open Quantum Materials Database"}, "ground_state": {"method": "r²SCAN", "program": "dft", "energy_above_hull_meV_per_atom": 0, "magnetic_order": "antiferromagnetic"}, "notes_on_the_results": {"notes": ["On their own k-mesh, these sums have 0.57 states per eV and atom at the Fermi level.", "The remaining notes are on the crystal's structure and ground state.", "In its magnetic order, a distortion strains the crystal by up to 0.2%, which is averaged out in the structure that is given."]}, "run_times": {"this_property": ["r²SCAN single point with band energies, 9 runs (8 atoms, 864 k-points, spin-polarised): from 10 s (bands at 98 k-points) to 24 s (bands at 320 k-points) on 16 vCPUs (AMD EPYC), summing to 2.6 min.", "BoltzTraP2, band interpolation and Boltzmann transport, 4 runs (8 atoms, 14 bands): from 6 s (213 irreducible k-points) to 20 s (1,513 irreducible k-points) on 4 vCPUs (Intel Xeon), summing to 42 s.", "Together these used 45 vCPU-minutes."]}}